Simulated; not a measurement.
{"formula": "Ca3Al3NbSi2O14", "space_group": "P321", "property": "point defect", "of": {"defect": "P on Si's site"}, "method": {"name": "HSE06 supercell at one k-point, with the atoms held where r²SCAN left them after a search in PBEsol, and corrected for its size", "program": "VASP 6.6.1, with our DFT code for the band gap and the permittivities, and pydefect 0.10.1 for the correction"}, "notes": ["Charges from +1 to −1 were calculated, in a supercell of 69 atoms whose images lie 9.4 Å apart. There, at one mean-value k-point, away from Γ, VASP relaxed twelve defect structures with PBEsol, and then, with r²SCAN, the best at each charge that the defect held. A relaxation stops, often at its first step in the second functional, once it is predicted to gain under 4 meV more in the first or 8 meV in the second, and that gain is counted. One that runs out of steps may have up to 50 meV left. The size correction (after Kumagai and Oba) uses a static permittivity of 14.0 to 17.0 by axis.", "Only the nearest neighbours are listed, so longer bonds may be left out.", "The remaining notes are on the crystal's structure and ground state.", "In a wide-gap oxide of Ti, V, Nb, Ta, Mo or W, the gap in r²SCAN is typically 0 to 15% below the measured edge of absorption, by our tests."], "caution": "Some of these results are doubtful; see the notes after them.", "structure": {"cell": {"a": 8.011, "c": 4.911}, "sites": [["Ca", "3e", 0.4232, 0, 0], ["Al", "3f", 0.7435, 0, 0.5], ["Nb", "1a", 0, 0, 0], ["Si", "2d", "1/3", "2/3", 0.4558], ["O", "2d", "1/3", "2/3", 0.7812], ["O", "6g", 0.0905, 0.2269, 0.7579], ["O", "6g", 0.155, 0.6835, 0.3197]], "relaxed_in": "r²SCAN", "starting_structure": "a calculated one from the Materials Cloud three-dimensional crystals database, as copied in the data set Massive Atomic Diversity"}, "values": {"host_band_gap_eV": 5.59, "stable_charges": [1, 0, -1], "transition_levels": [{"charges": "+1/0", "above_valence_band_eV": 4.74, "below_conduction_band_eV": 0.85}, {"charges": "0/-1", "above_valence_band_eV": 5.4, "below_conduction_band_eV": 0.2}]}, "ground_state": {"method": "r²SCAN", "program": "our DFT code", "energy_above_hull_meV_per_atom": 17, "magnetic_order": "none"}, "notes_on_the_results": {"notes": ["VASP then ran HSE06 on three of the defect's structures and on the perfect cell, with the atoms held. Those are the states that were stable in r²SCAN or might become so, and the hybrid hasn't tested any other charge. The valence-band top is the perfect cell's highest level, moved by r²SCAN's step from its k-point to the true top, and the gap of 5.6 eV is HSE06's by our DFT code.", "As the Fermi level rises through the gap, the defect's charge goes from +1 to 0, then −1. (+1/0) lies 4.74 eV above the valence-band top and 0.85 eV below the conduction-band bottom. (0/−1) lies 5.40 eV above the valence-band top and 0.20 eV below the conduction-band bottom.", "Counting from the valence-band top, the study from r²SCAN's energies, in the same gap, has (+1/0) at 4.38 eV; (0/−1) unsettled at 5.52 eV. That study's energy at a charge of 0 isn't plain r²SCAN's, whose self-interaction tends to spread a carrier. The trapped electron's energy is taken from its orbital, as calculated in the same structure without that carrier.", "At a charge of +1, it has 4 O at 1.51 to 1.56 Å, where Si had 4 O at 1.60 to 1.64 Å. At a charge of 0, with one unpaired electron and 90% of the atoms' spin on one Nb, it has 4 O at 1.51 to 1.56 Å, where Si had 4 O at 1.60 to 1.64 Å. At a charge of −1, it has 3 O at 1.57 to 1.64 Å, where Si had 4 O at 1.60 to 1.64 Å (of which 1 O is now 3.52 Å away), and lies 0.6 Å off the site, and 2 O atoms have moved 1.4 to 1.8 Å off their sites.", "With self-interaction taken out, the study in r²SCAN traps an electron 1.21 eV from the conduction-band bottom, at a charge of 0. Methods can differ by half an eV or more on such a carrier, even on one structure.", "In the study in r²SCAN, the last electron at a charge of −1 is bound hardly more deeply, if at all, than one that traps itself in the perfect crystal, which gains 0.92 eV with its self-interaction avoided. So it may belong or pass to the host, and that charge may not be stable. In such a compound of Nb, HSE06's gap may be too wide as well as too narrow, and the levels' depths err with it."], "on_the_method": {"known_error": "Twenty donors' levels were 0.13 eV from measured ones on average, but the eight deeper than 0.1 eV were 0.3 off and the worst 1.2."}}, "run_times": {"this_property": ["Our DFT code, r²SCAN single point (23 atoms, 36 k-points): 12 s on 4 vCPUs (AMD EPYC).", "Our DFT code, HSE06 single point with band energies (23 atoms, 36 k-points, bands at 5 k-points): 79 s on 16 vCPUs (AMD EPYC).", "Our DFT code, r²SCAN single point with band energies (23 atoms, 72 k-points, bands at 4 k-points): 16 s on 4 vCPUs (AMD EPYC).", "Our DFT code, r²SCAN DFPT Γ-point phonons, permittivity and Born charges with their ground state (23 atoms, 36 k-points, further k-points of its own for the field's response): 42 s on 16 vCPUs (AMD EPYC).", "pydefect, finite-size charge corrections, 17 runs: 2 to 4 s each on 4 vCPUs, summing to 49 s.", "Its runs, timed or not, include those on the perfect crystal, and the semilocal search for the defect's structures."]}}